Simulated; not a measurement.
{"formula": "Na2YOsO6", "space_group": "P2_1/c", "property": "band gap", "method": {"name": "HSE06, without phonons or spin–orbit coupling", "program": "dft", "known_error": "In our one test on a magnet of a 4d or 5d metal HSE06's gap was about 2 eV wider than the measured one, and in 44 magnetic insulators of 3d metals it missed by 0.7 eV on average."}, "notes": ["Whether the gap is direct is judged in the zone of the magnetic cell, which is twice as large as the crystal's primitive cell and folds its bands.", "HSE06 with spin–orbit coupling isn't set up here for magnets.", "Spin–orbit coupling, which is left out, may change this gap.", "An atomic sphere holds only a third to three quarters of a 4d or 5d ion's spin.", "The remaining notes are on the crystal's structure and ground state.", "Without a U, r²SCAN can turn an insulating oxide or halide with moments into a metal.", "The magnetic orders were compared without spin–orbit coupling, which is strong on Os, and can change which is lowest.", "r²SCAN can give a metal moments that are too large, or that the real one lacks, and can choose the wrong order."], "caution": "Some of these results are doubtful; see the notes after them.", "values": {"band_gap_eV": 0.56, "gap_type": "indirect", "least_direct_gap_eV": 0.81, "band_gap_with_spin_orbit_eV": null, "sizes_of_the_largest_moments_within_atomic_spheres_μB": {"Os": 0.43}}, "structure": {"cell": {"a": 5.554, "b": 5.678, "c": 9.66, "beta": 124.61}, "sites": [["Na", "4e", 0.2599, 0.0413, 0.7499], ["Y", "2a", 0, 0, 0], ["Os", "2d", 0.5, 0, 0.5], ["O", "4e", 0.1855, 0.0263, 0.2734], ["O", "4e", 0.2702, 0.6838, 0.0439], ["O", "4e", 0.3709, 0.2273, 0.049]], "relaxed_in": "r²SCAN", "starting_structure": "a calculated one from the Alexandria database"}, "ground_state": {"method": "r²SCAN", "program": "dft", "energy_above_hull_meV_per_atom": 18, "band_gap_eV": 0.0, "band_gap_with_spin_orbit_eV": 0.0, "magnetic_order": "antiferromagnetic", "kind_of_order_is_decided_in_this_method": false}, "notes_on_the_results": {"notes": ["HSE06 can hold up moments and open a false gap in a compound of a 4d or 5d metal that is really a metal, as many ruthenates and molybdates are.", "The structure was relaxed as a metal's, since r²SCAN leaves it no gap.", "The remaining notes are on the crystal's structure and ground state.", "The magnetic order is undecided, since the lowest states are too close to rank with confidence."]}, "run_times": {"this_property": ["HSE06 single point with band energies, 3 runs (40 atoms, 45 k-points, spin-polarised): from 5.1 min to 9.2 min (both of those: bands at 11 k-points) on 32 vCPUs (Intel Xeon), summing to 20 min.", "PBEsol+U single point, 2 runs (40 atoms, 9 k-points, spin-polarised): 48 to 60 s each on 4 vCPUs (Intel Xeon).", "PBEsol+U search for the lowest filling of the orbitals (40 atoms, 9 k-points, spin-polarised, light settings): 15 min on 4 vCPUs (Intel Xeon).", "PBEsol+U single point, 2 runs (40 atoms, 9 k-points, spin-polarised): 19 to 63 s each on 4 vCPUs (Intel Xeon).", "Together these used 12 vCPU-hours."]}}